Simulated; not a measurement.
{"formula": "Fe2Sn(PO4)3", "space_group": "R-3c", "property": "Bader charges", "method": {"name": "r²SCAN+U (U = 2.5 eV on Fe), with Bader's analysis of the density", "program": "our DFT code", "known_error": "In our tests on over 100 crystals, our DFT code's and VASP's mean charges of an element differed by 0.01 e in the median, and by about 0.3 e at most, in perchlorates, where our DFT code's match a calculation with all the electrons."}, "notes": ["A Bader charge is not an oxidation state: in a salt it's usually smaller, and in an alloy it also counts how the atoms share the space.", "Our own script averages the atoms' charges, and gives any maximum of the density on a bond between two like atoms of a non-metal or metalloid to those atoms.", "The values leave out spin–orbit coupling.", "The remaining notes are on the crystal's structure and ground state.", "In our tests on oxides, the gap in r²SCAN with a U missed measured ones by 0.5 eV on average, and was about as often too wide as too narrow.", "r²SCAN+U can choose the wrong magnetic order, or give one to a crystal that really has none."], "structure": {"cell": {"a": 8.605, "c": 21.36}, "sites": [["Fe", "12c", 0, 0, 0.1486], ["Sn", "6b", 0, 0, 0], ["P", "18e", 0.2931, 0, 0.25], ["O", "36f", 0.0001, 0.1976, 0.1905], ["O", "36f", 0.017, 0.1822, 0.9204]], "relaxed_in": "r²SCAN+U (U = 2.5 eV on Fe)", "starting_structure": "a calculated one from the Alexandria database"}, "values": {"mean_charges_e": {"Fe": 2.05, "Sn": 2.1, "P": 3.9, "O": -1.49}, "mean_basin_volumes_Å3": {"Fe": 7.6, "Sn": 16.2, "P": 2.8, "O": 15.4}}, "ground_state": {"method": "r²SCAN+U", "program": "our DFT code", "energy_above_hull_meV_per_atom": 101, "magnetic_order": "antiferromagnetic"}, "run_times": {"this_property": ["Our DFT code, r²SCAN+U single point with Bader charges (36 atoms, 108 k-points, spin-polarised): 62 s on 16 vCPUs (AMD EPYC)."]}}